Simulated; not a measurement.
{"material": "amorphous SiO₂/largely crystalline HfO₂ with an oxide layer of 75% Sn and 25% Ge", "family": "dipole layers between amorphous silica and largely crystalline hafnia", "design": {"dopant": "Sn", "codopant": "Ge", "share": 25}, "added_cations_1e14_per_cm2": {"Ge": 1.81, "Sn": 5.44}, "method": "Learned potentials made this structure. NEP89 quenched the two films, and PET-MAD relaxed them, and then, with every mass set to 25 u, melted the middle of the stack at 5000 K, held it at 3200 K for 4.5 ps, cooled it to 1400 K in 9 ps and then to 100 K, and relaxed it. r²SCAN at 500 eV (PAW, Γ point, dipole correction) then relaxed it for up to 12 steps, towards 0.12 eV/Å. Atoms tagged 0 stayed where the potentials put them, and those tagged 2 moved as one body. The undoped stacks' and crystalline oxides' values were calculated beforehand in the DFT code, with the same PAW files. A threshold shift is the vacuum step of a blank, which is the same stack with a layer of HfO₂, less this stack's.", "check_against_measurements": "This method missed its check: for six elements, differences between mean shifts were 0.32 V off, where 0.25 was allowed and predicting no change gives 0.44. That supports a large change's direction, and not its size. The other quantities are unchecked. No measured shift was compared for Ge. No measured shift was compared for Sn.", "limits": "There is no silicon channel, gate metal or fixed charge, and the layer was put at the interface by hand. The potentials have no explicit long-range electrostatics. PET-MAD's energies favour large dipoles more than r²SCAN's do, so it probably exaggerates differences between layers. The slab's free faces can set its gap. The melt's height is fixed by an assumed volume for each oxide, which the added thickness mostly repeats.", "note": "This is one small glass. Its step scatters from glass to glass by 0.6 to 1.2 V, depending on the layer, so only the mean of many is a prediction. A state's shares are as the DFT code divides it among the atoms, and another division would give other shares.", "zero_of_the_shifts": "The blank only adds HfO₂ to HfO₂, which should shift nothing, yet its vacuum step lies 0.26 ± 0.05 V from that of the stack with no layer, for an unknown cause. So the zero of these shifts is unsure by about that much, and those from the blank were mostly more negative than the measured ones.", "threshold_shift_of_all_cells_V": {"mean": 0.03, "standard_error": 0.074, "cells": 123, "mean_from_the_stack_with_no_layer": 0.295}, "r2SCAN": {"vacuum_step_hafnia_less_silica_eV": -1.393, "slab_gap_eV": 3.014, "highest_filled_state_shares": {"O": 0.95, "Si": 0.0, "Hf": 0.05, "Ge": 0.0, "Sn": 0.0}, "lowest_empty_state_shares": {"O": 0.59, "Si": 0.02, "Hf": 0.03, "Ge": 0.01, "Sn": 0.34}, "threshold_shift_V": -0.166, "largest_force_left_eV_per_angstrom": 0.105, "dopants": {"Ge": {"effective_coordination_number": 4.42, "oxygen_bond_angstrom": 1.788, "share_of_its_oxygens_on_Si": 0.11, "share_of_its_oxygens_on_Hf": 0.78}, "Sn": {"effective_coordination_number": 4.92, "oxygen_bond_angstrom": 2.026, "share_of_its_oxygens_on_Si": 0.43, "share_of_its_oxygens_on_Hf": 0.43}}, "Si_O_Si_bridges": 43, "oxygens_on_one_Si": 10, "O_O_bonds": 0}, "structure_from_the_learned_potentials": {"cell_angstrom": [10.5, 10.5, 29.0], "elements": "O O Si O O O O Si Si O O Si O O O Si O O Si Si Si O O Si O O O Si O O Si Si O O O O O Si Si O O O Si Si O O Si O O Si O O O O O O O O O Si O Si Si O O O O Si Si O O Si O Hf O Hf O Hf Hf O O Hf Hf O O O O Hf O O O O O O O Hf O Hf O Hf O Hf O O Hf O O Hf O O O Hf O Hf O O O O O Hf O O O Hf O O O O Hf Hf O Hf Hf Hf O O O Hf O O O O O Hf O Ge Sn O O Sn O O O O Sn Sn Sn O O O O O Sn Ge O O O O", "tags": "011101000101001110010010000011001100010010101110111010100001101011110111112211121121222211222112111112122111222222221111121112121221121222211222111111111111111111111111", "positions_angstrom": [[2.293, 9.936, 7.09], [8.107, 0.635, 9.313], [5.81, 9.061, 11.455], [2.686, 5.679, 10.458], [10.026, 10.475, 7.296], [9.568, 6.822, 12.155], [7.614, 9.796, 5.987], [3.198, 8.731, 6.496], [0.568, 2.601, 8.564], [4.565, 7.483, 13.851], [9.346, 1.275, 5.199], [3.496, 8.296, 12.958], [1.461, 1.271, 8.571], [9.196, 4.045, 5.33], [5.807, 3.541, 12.474], [6.712, 6.38, 9.673], [8.457, 9.099, 14.594], [6.15, 9.936, 8.142], [1.002, 10.329, 7.99], [7.098, 3.94, 11.555], [3.392, 6.002, 7.372], [3.493, 7.612, 7.649], [8.341, 4.517, 12.359], [0.441, 7.893, 5.696], [5.853, 1.203, 6.181], [0.282, 7.858, 7.337], [1.754, 5.787, 7.439], [6.083, 5.442, 6.638], [8.314, 6.437, 9.726], [5.942, 10.468, 10.637], [0.398, 6.431, 8.148], [9.341, 2.633, 6.119], [6.404, 4.993, 10.493], [3.751, 3.326, 10.74], [2.081, 8.043, 5.424], [0.166, 2.857, 7.022], [4.703, 9.292, 6.014], [2.991, 4.295, 9.651], [6.062, 10.117, 6.526], [10.09, 9.16, 5.115], [3.548, 2.698, 13.505], [6.029, 2.026, 8.642], [2.254, 5.791, 12.002], [9.2, 10.286, 5.89], [0.823, 9.63, 9.507], [1.586, 3.696, 9.182], [10.383, 9.793, 10.852], [9.614, 5.577, 7.552], [9.854, 0.819, 11.137], [4.213, 3.542, 12.29], [9.741, 2.758, 9.448], [6.267, 6.156, 8.081], [3.538, 5.029, 12.776], [4.55, 5.86, 6.171], [0.376, 9.317, 12.322], [10.116, 6.56, 5.184], [7.469, 5.895, 5.865], [5.995, 3.833, 6.642], [8.076, 2.392, 7.099], [6.503, 0.551, 9.246], [4.222, 8.816, 11.63], [9.087, 5.544, 5.976], [8.838, 1.713, 10.256], [3.85, 4.76, 8.342], [9.157, 8.76, 10.488], [0.954, 4.952, 12.407], [6.251, 7.735, 10.528], [9.452, 7.171, 10.567], [6.465, 2.39, 7.124], [7.639, 2.528, 10.958], [0.293, 6.682, 9.733], [6.977, 9.744, 14.522], [9.728, 2.508, 16.993], [8.042, 0.521, 19.65], [4.67, 0.486, 21.876], [8.162, 1.748, 23.455], [4.66, 2.032, 18.278], [1.196, 5.86, 19.749], [2.984, 3.192, 18.566], [6.408, 2.899, 23.884], [4.632, 4.535, 18.362], [1.042, 2.158, 16.182], [9.908, 4.333, 22.352], [8.314, 4.182, 18.453], [4.67, 5.736, 21.87], [9.915, 0.457, 23.829], [1.159, 0.491, 21.871], [4.664, 6.995, 23.452], [9.249, 6.33, 14.716], [0.69, 8.162, 15.074], [9.918, 8.148, 23.882], [8.166, 8.464, 22.068], [4.667, 8.462, 22.063], [6.444, 9.796, 20.144], [9.84, 1.853, 19.65], [4.663, 1.748, 23.455], [6.46, 1.849, 20.118], [4.72, 6.01, 19.675], [6.669, 3.809, 16.57], [6.28, 3.244, 18.599], [1.175, 0.413, 15.417], [1.16, 1.748, 23.454], [4.68, 9.73, 18.326], [1.159, 3.215, 22.062], [1.162, 6.999, 23.449], [2.865, 9.81, 20.167], [8.79, 6.638, 17.78], [8.211, 5.871, 19.72], [6.419, 0.457, 23.826], [4.662, 3.21, 22.06], [2.912, 5.706, 23.814], [9.915, 9.585, 22.355], [8.158, 5.741, 21.871], [2.911, 4.329, 22.35], [8.16, 3.214, 22.064], [1.154, 5.739, 21.869], [4.485, 7.283, 17.899], [6.438, 4.653, 20.199], [6.544, 7.094, 19.417], [9.979, 8.37, 18.555], [2.848, 4.578, 20.171], [2.912, 8.146, 23.88], [1.073, 9.665, 18.268], [4.698, 0.663, 19.784], [9.942, 4.563, 20.239], [6.413, 5.706, 23.828], [8.19, 9.407, 18.185], [6.412, 8.147, 23.885], [2.845, 8.518, 18.493], [6.418, 9.581, 22.358], [8.17, 0.49, 21.873], [1.181, 0.62, 19.73], [6.314, 8.587, 17.968], [6.411, 4.332, 22.354], [0.957, 4.231, 18.337], [9.91, 2.9, 23.882], [2.912, 0.456, 23.822], [8.164, 6.996, 23.456], [2.911, 2.897, 23.88], [9.866, 7.105, 20.083], [9.871, 9.842, 20.164], [1.165, 8.465, 22.058], [9.909, 5.707, 23.824], [2.916, 9.581, 22.355], [6.461, 6.758, 16.405], [9.91, 3.365, 18.727], [4.563, 7.257, 15.791], [7.2, 0.882, 14.751], [1.178, 7.184, 18.22], [7.999, 5.517, 16.215], [3.315, 5.731, 15.741], [0.868, 3.715, 14.726], [1.546, 1.719, 18.062], [6.055, 9.177, 15.794], [9.855, 8.153, 13.634], [7.847, 2.24, 16.029], [9.853, 4.764, 13.592], [2.901, 9.564, 13.751], [2.989, 7.084, 19.965], [2.912, 1.829, 20.099], [6.458, 9.374, 12.957], [7.43, 1.537, 17.881], [2.885, 4.158, 14.73], [1.92, 9.371, 15.168], [8.632, 3.88, 15.024], [3.052, 8.685, 16.347], [2.263, 7.294, 12.546], [2.843, 3.047, 16.396]]}, "structure_after_r2SCAN": {"cell_angstrom": [10.5, 10.5, 29.0], "elements": "O O Si O O O O Si Si O O Si O O O Si O O Si Si Si O O Si O O O Si O O Si Si O O O O O Si Si O O O Si Si O O Si O O Si O O O O O O O O O Si O Si Si O O O O Si Si O O Si O Hf O Hf O Hf Hf O O Hf Hf O O O O Hf O O O O O O O Hf O Hf O Hf O Hf O O Hf O O Hf O O O Hf O Hf O O O O O Hf O O O Hf O O O O Hf Hf O Hf Hf Hf O O O Hf O O O O O Hf O Ge Sn O O Sn O O O O Sn Sn Sn O O O O O Sn Ge O O O O", "tags": "011101000101001110010010000011001100010010101110111010100001101011110111112211121121222211222112111112122111222222221111121112121221121222211222111111111111111111111111", "positions_angstrom": [[2.293, 9.936, 7.09], [8.114, 0.604, 9.264], [5.762, 8.992, 11.332], [2.71, 5.656, 10.389], [10.026, 10.475, 7.296], [9.54, 6.747, 12.089], [7.614, 9.796, 5.987], [3.198, 8.731, 6.496], [0.568, 2.601, 8.564], [4.531, 7.347, 13.59], [9.346, 1.275, 5.199], [3.454, 8.209, 12.756], [1.461, 1.271, 8.571], [9.196, 4.045, 5.33], [5.778, 3.495, 12.418], [6.705, 6.321, 9.649], [8.365, 8.939, 14.536], [6.15, 9.936, 8.142], [1.002, 10.329, 7.99], [7.051, 3.875, 11.47], [3.392, 6.002, 7.372], [3.493, 7.612, 7.649], [8.32, 4.488, 12.194], [0.441, 7.893, 5.696], [5.853, 1.203, 6.181], [0.282, 7.858, 7.337], [1.754, 5.787, 7.439], [6.083, 5.442, 6.638], [8.302, 6.352, 9.713], [5.943, 10.446, 10.614], [0.398, 6.431, 8.148], [9.341, 2.633, 6.119], [6.351, 4.925, 10.42], [3.748, 3.252, 10.648], [2.081, 8.043, 5.424], [0.166, 2.857, 7.022], [4.703, 9.292, 6.014], [2.988, 4.262, 9.611], [6.062, 10.117, 6.526], [10.09, 9.16, 5.115], [3.516, 2.579, 13.373], [6.029, 2.026, 8.642], [2.214, 5.718, 11.907], [9.2, 10.286, 5.89], [0.809, 9.625, 9.502], [1.563, 3.708, 9.166], [10.346, 9.743, 10.832], [9.614, 5.577, 7.552], [9.81, 0.762, 11.137], [4.188, 3.453, 12.198], [9.746, 2.726, 9.464], [6.267, 6.156, 8.081], [3.48, 4.927, 12.681], [4.55, 5.86, 6.171], [0.297, 9.245, 12.305], [10.116, 6.56, 5.184], [7.469, 5.895, 5.865], [5.995, 3.833, 6.642], [8.076, 2.392, 7.099], [6.505, 0.552, 9.235], [4.161, 8.771, 11.433], [9.087, 5.544, 5.976], [8.827, 1.667, 10.234], [3.85, 4.76, 8.342], [9.128, 8.71, 10.432], [0.911, 4.866, 12.249], [6.236, 7.679, 10.447], [9.43, 7.124, 10.519], [6.465, 2.39, 7.124], [7.593, 2.445, 10.918], [0.296, 6.668, 9.726], [6.874, 9.549, 14.381], [9.639, 2.249, 16.684], [7.971, 0.252, 19.323], [4.573, 0.174, 21.547], [8.065, 1.436, 23.126], [4.561, 1.757, 17.974], [1.098, 5.578, 19.426], [2.892, 2.91, 18.284], [6.311, 2.587, 23.555], [4.534, 4.262, 18.055], [0.964, 1.951, 15.899], [9.811, 4.022, 22.023], [8.221, 3.922, 18.114], [4.572, 5.424, 21.541], [9.818, 0.146, 23.5], [1.062, 0.179, 21.542], [4.567, 6.684, 23.123], [9.201, 6.146, 14.592], [0.654, 7.967, 14.939], [9.821, 7.837, 23.553], [8.068, 8.152, 21.74], [4.57, 8.151, 21.734], [6.361, 9.487, 19.784], [9.739, 1.57, 19.312], [4.566, 1.436, 23.126], [6.367, 1.551, 19.804], [4.624, 5.722, 19.369], [6.545, 3.553, 16.272], [6.172, 2.96, 18.291], [1.04, 0.214, 15.125], [1.063, 1.437, 23.124], [4.559, 9.484, 18.05], [1.062, 2.903, 21.733], [1.064, 6.687, 23.12], [2.75, 9.514, 19.858], [8.697, 6.375, 17.511], [8.122, 5.592, 19.421], [6.322, 0.146, 23.497], [4.565, 2.898, 21.731], [2.815, 5.394, 23.485], [9.818, 9.274, 22.026], [8.061, 5.43, 21.542], [2.814, 4.017, 22.02], [8.063, 2.902, 21.735], [1.057, 5.427, 21.54], [4.432, 7.045, 17.639], [6.352, 4.352, 19.876], [6.455, 6.803, 19.17], [9.89, 8.085, 18.234], [2.747, 4.288, 19.857], [2.815, 7.834, 23.551], [0.981, 9.389, 17.94], [4.586, 0.398, 19.476], [9.839, 4.259, 19.915], [6.316, 5.394, 23.499], [8.118, 9.148, 17.883], [6.315, 7.836, 23.556], [2.746, 8.232, 18.2], [6.321, 9.269, 22.028], [8.073, 0.179, 21.544], [1.077, 0.324, 19.406], [6.218, 8.361, 17.81], [6.314, 4.021, 22.025], [0.856, 3.958, 18.011], [9.813, 2.588, 23.553], [2.815, 0.145, 23.493], [8.067, 6.684, 23.127], [2.814, 2.586, 23.551], [9.784, 6.817, 19.775], [9.788, 9.553, 19.845], [1.068, 8.154, 21.729], [9.812, 5.395, 23.495], [2.818, 9.27, 22.026], [6.388, 6.501, 16.101], [9.809, 3.095, 18.402], [4.542, 7.116, 15.527], [7.053, 0.686, 14.529], [1.087, 6.899, 17.909], [7.898, 5.266, 15.966], [3.238, 5.625, 15.532], [0.808, 3.592, 14.531], [1.45, 1.448, 17.757], [5.928, 8.95, 15.611], [9.773, 8.033, 13.573], [7.764, 2.034, 15.749], [9.826, 4.637, 13.431], [2.894, 9.469, 13.581], [2.886, 6.782, 19.656], [2.809, 1.535, 19.802], [6.414, 9.186, 12.828], [7.351, 1.272, 17.571], [2.82, 4.029, 14.581], [1.867, 9.203, 14.955], [8.554, 3.665, 14.761], [3.008, 8.497, 16.1], [2.191, 7.228, 12.415], [2.766, 2.834, 16.158]]}, "run_times": ["melt and quench of 2 cells with the learned potential PET-MAD, 64 runs (168 atoms): 3,478 to 8,667 s each on 4 vCPUs (AMD EPYC).", "r²SCAN relaxation, 128 runs (168 atoms): 98 to 833 s each on 16 vCPUs (AMD EPYC, Intel Xeon).", "HSE06 single point, 4 runs (168 atoms): 520 to 907 s each on 16 vCPUs (AMD EPYC, Intel Xeon)."]}